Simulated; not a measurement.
{"formula": "BiSbO4", "space_group": "C2/c", "property": "point defect", "of": {"defect": "Pb on Bi's site"}, "method": {"name": "r²SCAN supercell at one k-point, searched from several starting structures in PBEsol, relaxed in VASP, given its energies by single points in our DFT code, corrected for its size, and set against HSE06's band edges", "program": "VASP 6.6.1 for the supercells' structures, with our DFT code for their energies, our DFT code for the band edges and the permittivity, and pydefect 0.10.1 for the correction", "known_error": "Twenty-four acceptors' levels were 0.26 eV from measured ones on average, and mostly too deep; formation energies were 0.5 eV off for Schottky and Frenkel pairs, nearly all in halides, and a like calculation of neutral oxygen vacancies was 0.8 eV off. All those tests but the oxygen vacancies' had VASP's energies for the supercells, and not our DFT code's. The cells weren't relaxed again in our DFT code, which would usually change the energies only slightly. A capture's relaxation and emission peak are more sensitive to that."}, "notes": ["Charges from +1 to −1 were calculated, in a supercell of 60 atoms whose images lie 9.5 Å apart. There, at one mean-value k-point, away from Γ, VASP relaxed nine defect structures with PBEsol, and then, with r²SCAN, the best at each charge that the defect held. A relaxation stops, often at its first step in the second functional, once it is predicted to gain under 4 meV more in the first or 8 meV in the second, and that gain is counted. One that runs out of steps may have up to 50 meV left. The size correction (after Kumagai and Oba) uses a static permittivity of 15 to 25 by axis.", "Spin–orbit coupling is left out, and could move a level in the 6p shell of Pb by half an eV or more, though hardly one in its 6s shell.", "Only the nearest neighbours are listed, so longer bonds may be left out. In such a compound of Bi, HSE06's gap may be too wide as well as too narrow, and the levels' depths err with it. The edges' error also passes into the formation energies of charged states, and of those with a shallow or localised carrier.", "The remaining notes are on the crystal's structure and ground state.", "With spin–orbit coupling a gap in r²SCAN is usually too narrow, so it needn't be nearer the real one than the gap without."], "caution": "Some of these results are doubtful; see the notes after them.", "structure": {"cell": {"a": 12.056, "b": 4.917, "c": 5.507, "beta": 104.96}, "sites": [["Bi", "4e", 0, 0.2379, 0.25], ["Sb", "4c", 0.25, 0.25, 0], ["O", "8f", 0.0963, 0.0921, 0.9614], ["O", "8f", 0.1879, 0.4599, 0.6828]], "relaxed_in": "r²SCAN", "starting_structure": "a measured one from the Crystallography Open Database"}, "values": {"host_band_gap_eV": 4.29, "stable_charges": null, "transition_levels": [{"charges": "+1/0", "above_valence_band_eV": null, "below_conduction_band_eV": null}, {"charges": "0/-1", "above_valence_band_eV": 1.37, "below_conduction_band_eV": 2.93}], "formation_energy_with_fermi_level_at_valence_band_top_eV": {"+1": null, "0": 1.42, "-1": 2.79}, "formation_energy_with_fermi_level_in_mid_gap_eV": 0.65, "growth_for_these_energies": {"favours_the_defect": "most", "chemical_potentials_from_elements_at_0_K_eV": {"Pb": -1.57, "Bi": -1.8}, "in_equilibrium_with": ["O₂ gas at 1000 K and 1 bar", "solid PbSb₂O₆ from the Materials Project", "solid Pb₄Bi₃Sb₅O₂₁ from the Materials Project"]}, "unpaired_electrons": {"+1": 0, "0": 1, "-1": 0}, "capture_of_a_carrier": {"charge_before": 0, "captures": "electron", "zero_phonon_line_eV": 2.93, "relaxation_energy_eV": 0.65, "mean_phonon_energy_meV": 57, "huang_rhys_factor": 11.3, "classical_barrier_to_nonradiative_capture_eV": 2.02, "emission_peak_if_radiative_eV": 2.28, "emission_width_at_300_K_eV": 0.5}}, "ground_state": {"method": "r²SCAN", "program": "our DFT code", "energy_above_hull_meV_per_atom": 0, "magnetic_order": "none"}, "notes_on_the_results": {"notes": ["Aligned by the mean electrostatic potential, HSE06's valence-band top lies 0.77 eV below r²SCAN's, and its conduction-band bottom 0.23 eV above r²SCAN's, whose gap is 3.29 eV with the supercell's settings. These values leave out spin–orbit coupling, which narrows the ground state's gap by 0.19 eV. Unless it is said below, a deep level stays put while those edges move, so its depth changes by that edge's shift.", "The formation energies and levels are from single points in our DFT code with r²SCAN, at the same k-point, on the structures that VASP relaxed: the perfect cell's and the defect's at charges of +1, 0 and −1, and also as the trapped hole distorts it. The elements' energies are our DFT code's too, as the chemical potentials are. The structures, the spins, the orbitals that decide which states count and the relaxation that follows a capture are VASP's. So are r²SCAN's own gap and band edges above.", "At a charge of −1, it has 4 O at 2.30 to 2.40 Å, where Bi had 4 O at 2.15 to 2.31 Å. At a charge of 0, with one unpaired electron, it has 4 O at 2.21 to 2.33 Å, where Bi had 4 O at 2.15 to 2.31 Å. At a charge of +1, it has 5 O at 2.15 to 2.61 Å, where Bi had 4 O at 2.15 to 2.31 Å.", "At a charge of 0 the defect can capture an electron from the conduction-band bottom, which frees 2.93 eV. The atoms then move, by 2.7 amu^½ Å in mass-weighted distance, and give 0.65 eV to phonons, so the emission peaks at 2.28 eV. Of that relaxation, 0.29 eV is the correction for the cell's size, mostly for the ions' polarisation beyond it. The motion and its forces are only those within the cell. By the forces that set off that motion, the phonons' mean energy is 57 meV, and so the Huang–Rhys factor is 11. That makes the band 0.45 eV wide at half its height in the cold, and 0.50 eV at 300 K. The two states' parabolas cross 2.0 eV up, which is the classical barrier to capture without light. Any error in HSE06's gap passes into these energies. Stiff modes rule the phonons' mean energy, so the Huang–Rhys factor is a lower bound. In our tests in GaN, this method's emission peaks were 0.15 to 0.9 eV too low.", "This method gives each carrier all of its band edge's move from r²SCAN to HSE06, or none of it, though a carrier may really take a part. Carriers that several atoms near the defect share are given none, which may leave the calculated state too low at a charge of +1 and 0. So the energy at a charge of +1 turns on that, and isn't settled. That leaves the list of stable charges and the level (+1/0) unsettled.", "These numbers aren't settled, and are only for information. The charges that came out stable are +1, 0 and −1. With the Fermi level at the valence-band top, the formation energy came out at 0.47 eV at a charge of +1. Counted from the valence-band top, the runs put the level (+1/0) at 0.96 eV.", "O₂ is taken as no richer than at 1000 K and 1 bar, and all else is at 0 K. With the Fermi level less than 1.50 eV below the conduction-band bottom its energy is below zero, so it would form until it had pushed the Fermi level back.", "The remaining notes are on the crystal's structure and ground state.", "Without spin–orbit coupling, a wide gap in r²SCAN of an oxide of Bi is typically within about 10% of the measured edge of absorption."]}, "run_times": {"this_property": ["Our DFT code, r²SCAN single point, 6 runs: from 7 s (12 atoms, 60 k-points) to 58 s (60 atoms, 1 k-point) on 4 vCPUs, summing to 2.5 min.", "Our DFT code, HSE06 single point with band energies (12 atoms, 48 k-points, bands at 1 k-point): 37 s on 16 vCPUs (AMD EPYC).", "Our DFT code, r²SCAN single point with band energies, 2 runs (12 atoms, 120 k-points): 11 s (bands at 4 k-points) and 15 s (bands at 15 k-points) on 4 vCPUs.", "Our DFT code, r²SCAN DFPT Γ-point phonons, permittivity and Born charges with their ground state (12 atoms, 60 k-points, further k-points of its own for the field's response): 15 s on 16 vCPUs (AMD EPYC).", "pydefect, finite-size charge corrections, 18 runs: 2 to 5 s each on 4 vCPUs (AMD EPYC), summing to 45 s.", "Its runs, timed or not, include those on the perfect crystal, and any on an element, but not those behind its hull of competing phases."]}}